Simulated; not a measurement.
{"formula": "Ti4AuC2", "space_group": "Cmcm", "property": "relaxed structure and formation energy", "method": {"name": "r²SCAN", "program": "our DFT code", "known_error": "On alloys and other crystals with few anions or none in our tests, it missed measured formation enthalpies by 0.05 eV per atom and volumes by 1.5% on average. Its competing phases and elements may have used any of our builds. Put on one zero, their energies agreed within 0.13 meV per atom in nine of ten, but about one magnetic run in fifty ended in another state."}, "notes": ["A learned potential took the relaxation's first steps, and DFT finished it. No distortion of lower symmetry was looked for, except any that an order of spins or orbitals brings, so the crystal may be unstable against one.", "The values with spin–orbit coupling rest on a further run, with no atom moved. All the others leave it out. In our tests on six compounds, our DFT code and VASP differed by 0.01 eV per atom on average in the coupling's effect on the formation energy.", "The hull is built from a list of measured and predicted phases of these elements, in the same method. Most of those were relaxed by a learned potential and then loosely by DFT, which in a few left the potential's cell as it was.", "In our tests the cohesive energies of 22 transition metals missed by 0.4 eV per atom on average, and a compound carries its elements' errors in proportion.", "The states at the Fermi level are averaged over about 0.1 eV.", "A label such as Ti1 counts that element's sites, in the structure's order.", "The formation energy is relative to ω-Ti (lower in r²SCAN than its usual form), fcc Au and graphite.", "Our list of phases has no other structure of this formula, so none was compared."], "structure": {"cell": {"a": 3.137, "b": 10.642, "c": 11.204}, "sites": [["Ti", "4a", 0, 0, 0], ["Ti", "4c", 0, 0.4138, 0.25], ["Ti", "8f", 0, 0.2585, 0.6034], ["Au", "4c", 0, 0.1091, 0.25], ["C", "8f", 0, 0.3654, 0.0581]], "relaxed_in": "r²SCAN", "before_relaxation": {"source": "a calculated one from the Alexandria database", "space_group": "Cmcm", "cell": {"a": 3.144, "b": 10.689, "c": 11.274}, "sites": [["Ti", "4a", 0, 0, 0], ["Ti", "4c", 0, 0.4122, 0.25], ["Ti", "8f", 0, 0.2582, 0.6024], ["Au", "4c", 0, 0.1085, 0.25], ["C", "8f", 0, 0.3658, 0.0585]]}}, "values": {"formation_energy_eV_per_atom": -0.749, "energy_above_hull_meV_per_atom": 60, "cohesive_energy_eV_per_atom": 6.09, "band_gap_eV": 0.0, "states_at_fermi_level_per_eV_per_atom": 0.5, "unenhanced_sommerfeld_coefficient_mJ_per_K2_per_mol_of_atoms": 1.18, "density_g_per_cm3": 7.32, "volume_Å3_per_atom": 13.36, "magnetic_order": "none", "formation_energy_with_spin_orbit_eV_per_atom": -0.767, "band_gap_with_spin_orbit_eV": 0.0, "states_at_fermi_level_with_spin_orbit_per_eV_per_atom": 0.5, "dimensions_of_bonding": 3, "is_polar": false, "nearest_neighbours_Å": {"Ti–C": 2.11, "Ti–Au": 2.6}, "neighbours": {"Ti1": "4 C at 2.22 Å, 12 Ti at 2.98 to 3.34 Å and 2 Au at 3.03 Å", "Ti2": "2 C at 2.21 Å (153° apart), 3 Au (2 at 2.60 and 1 at 3.24 Å) and 10 Ti (4 at 2.92, 2 at 3.14 and 4 at 3.34 Å)", "Ti3": "3 C (2 at 2.11 and 1 at 2.14 Å), 2 Au at 2.67 Å and 10 Ti at 2.80 to 3.28 Å", "Au": "9 Ti (6 at 2.60 to 2.67 and 3 at 3.03 to 3.24 Å) and 2 Au at 3.14 Å", "C": "6 Ti at 2.11 to 2.22 Å [CTi₆ octahedron, angles 83 to 98°]"}, "lowest_mixture_of_other_formulas": [{"formula": "Ti3AuC", "space_group": "Pm-3m", "share_of_atoms": 0.571, "formation_energy_eV_per_atom": -0.721, "structure_is_from": "Alexandria"}, {"formula": "Ti6C5", "space_group": "C2/m", "share_of_atoms": 0.314, "formation_energy_eV_per_atom": -0.984, "structure_is_from": "Alexandria"}, {"formula": "Ti2AuC", "space_group": "Cmcm", "share_of_atoms": 0.114, "formation_energy_eV_per_atom": -0.765, "structure_is_from": "OQMD"}], "energy_above_that_mixture_meV_per_atom": 60}, "notes_on_the_results": {"notes": ["Through its 4 C, Ti1 shares edges with 4 Ti, and corners with 12 Ti (Ti–C–Ti 95 to 176°). Through its 2 C, Ti2 shares corners with 10 Ti (Ti–C–Ti 85 to 161°). Through its 3 C, Ti3 shares edges with 3 Ti, and corners with 9 Ti (Ti–C–Ti 85 to 176°). That count leaves out Au.", "No lower state came from starting with parallel or opposed spins."]}, "run_times": {"relaxation_and_ground_state": ["The learned potential PET-MAD, first guess at the structure, which DFT may not use (14 atoms): 9 s on 4 vCPUs (AMD EPYC).", "Our DFT code, r²SCAN single point, 2 runs (14 atoms): 20 s (54 k-points, spin-polarised) and 22 s (192 k-points, light settings) on 4 vCPUs (Intel Xeon).", "Our DFT code, r²SCAN single point, 9 runs: from 6 s (14 atoms, 192 k-points, spin-polarised, light settings) to 57 s (28 atoms, 96 k-points, spin-polarised, light settings) on 16 vCPUs, summing to 2.5 min.", "Our DFT code, r²SCAN relaxation (14 atoms, 192 k-points, 5 steps): 11 s on 16 vCPUs (Intel Xeon).", "Our DFT code, r²SCAN single point with band energies (14 atoms, 324 k-points, bands at 240 k-points): 26 s on 16 vCPUs (Intel Xeon).", "Our DFT code, r²SCAN single point with density of states (14 atoms, 96 k-points, 768-point k-mesh for the density of states): 9 s on 16 vCPUs (Intel Xeon).", "Our DFT code, r²SCAN+SOC single point with density of states (14 atoms, 96 k-points, 768-point k-mesh for the density of states): 44 s on 16 vCPUs (Intel Xeon).", "Together these used 68 vCPU-minutes."]}}